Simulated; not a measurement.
{"formula": "Ti8Ir2Ga", "space_group": "C2/m", "property": "Mössbauer parameters", "of": {"nucleus": "193Ir"}, "method": {"name": "r²SCAN", "program": "dft", "known_error": "These runs use the DFT code's usual PAW data, as the ground state did."}, "notes": ["The hyperfine field rests on the calculated magnetic order, leaves out its orbital and dipolar parts, which can be as large, and isn't given as a value. It has hardly been tested at this nucleus, and may be several times off.", "Spin–orbit coupling is left out, which can move the gradients at and beside Ir. In our tests it moved some heavy elements' by next to nothing, and Bi's in Bi₂Se₃ by over half.", "The gradients are those of the magnetic state, whose order, uneven filling of the orbitals or slight distortion can give a site a gradient or an asymmetry that the structure's symmetry forbids.", "The remaining notes are on the crystal's structure and ground state.", "r²SCAN can give a metal moments that are too large, or that the real one lacks, and can choose the wrong order."], "values": {"sites": {"Ir": {"isomer_shift_mm_per_s": 1.83, "quadrupole_splitting_mm_per_s": 0.7, "Vzz_1e21_V_per_m2": 4.52, "asymmetry": 0.06, "Vzz_axis": "at 63° to its shortest bond (to Ti)", "contact_hyperfine_field_T": null}}}, "structure": {"cell": {"a": 13.23, "b": 4.389, "c": 6.934, "beta": 119.93}, "sites": [["Ti", "4i", 0.0937, 0, 0.4576], ["Ti", "4i", 0.1854, 0, 0.9265], ["Ti", "4i", 0.3593, 0, 0.8074], ["Ti", "4i", 0.445, 0, 0.2725], ["Ir", "4i", 0.2729, 0, 0.3663], ["Ga", "2a", 0, 0, 0]], "relaxed_in": "r²SCAN", "starting_structure": "a calculated one from the Alexandria database"}, "ground_state": {"method": "r²SCAN", "program": "dft", "energy_above_hull_meV_per_atom": 57, "magnetic_order": "antiferromagnetic"}, "notes_on_the_results": {"notes": ["The parameters are for atoms at rest. Velocities are for the γ ray of 73 keV. The splitting has the sign of eQVzz, for the ground level's tabulated quadrupole moment Q of +751 mb (Stone, IAEA, INDC(NDS)-0833, 2021).", "At Ir the calculation gives a contact hyperfine field of size 18.1 T.", "By Löwdin's projections in the DFT code, Ir's d orbitals hold 7.97 electrons, and dxy + dx²−y² − (dxz + dyz)/2 − dz² is +0.01, with z along the axis of Vzz. These counts move charge from anions to cations, so they compare only between sites with like neighbours, and to about 0.03 electron. A positive imbalance makes Vzz more positive, but uneven p orbitals, which aren't counted, often outweigh it.", "The isomer shift is against Ir metal, from the density at the nucleus by a straight line that is fitted to the measured shifts of 7 sites. So few sites make the known error itself unsure, and five of them are complex ions, which we calculated in salts of our own choice."]}, "run_times": {"this_property": ["r²SCAN single point with electric field gradients (22 atoms, 540 k-points, spin-polarised): 1.8 min on 16 vCPUs (Intel Xeon).", "r²SCAN single point with electric field gradients on a coarser k-mesh as a check (22 atoms, 240 k-points, spin-polarised): 1.8 min on 16 vCPUs (Intel Xeon).", "r²SCAN single point (22 atoms, 288 k-points, spin-polarised): 1.9 min on 16 vCPUs (AMD EPYC).", "Together these used 86 vCPU-minutes."]}}